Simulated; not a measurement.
{"formula": "Tl2GeF6", "space_group": "P-3m1", "property": "orbital make-up of the electronic states", "method": {"name": "r²SCAN, with Löwdin's projections of the states", "program": "our DFT code", "known_error": "In our tests on 61 crystals, our DFT code and VASP agreed within 0.05 eV on a centre and 1 point on a share nine times in ten, but another choice of orbitals often changes a share by 10 to 60% of itself, and typically moves a centre by 0.1 eV, or by 0.3 for an early metal's d and 0.7 for a metal's p."}, "notes": ["Our DFT code projects the states on free atoms' orbitals, made orthogonal by Löwdin's method, and our own script averages over energy, so counts and shares are approximate.", "A shell's centre is the mean energy of the middle 80% of its filled states, over all its element's atoms, and its marks are the means around their 10% and 90% points. Its count includes its share of the bonds, so a formally empty shell has one too.", "What a shell has below the lowest energy that is counted, as in the 2s bands of N, O and F, is left out, so its count can be short.", "Energies are from the valence-band top, and states are counted down to −12 eV, or −17 for Tl 6s and Ge 4s. A shell may have gaps between its marks, so its centre is a mean and needn't be a level. Weight in a distant band can pull a mark far out, and the centre too.", "The shares of the highest filled and the lowest empty state are means over any states that are degenerate with them. Those within 0.3 eV can differ, since a flatter band nearby can outweigh that state.", "The rest of the states lies in shells that aren't named, such as most elements' outer s, or in no orbital, as between the atoms.", "These states are calculated without spin–orbit coupling, which would split Tl 6p.", "The remaining notes are on the crystal's structure and ground state.", "Without spin–orbit coupling, the gap in r²SCAN of a halide of Tl or Pb is typically about 10% too narrow.", "With spin–orbit coupling a gap in r²SCAN is usually too narrow, so it needn't be nearer the real one than the gap without."], "values": {"filled_shells": {"Tl 6s": {"electrons_per_atom": 1.9, "centre_eV": -1.23, "lower_mark_eV": -4.0, "upper_mark_eV": -0.1}, "Tl 6p": {"electrons_per_atom": 0.4, "centre_eV": -2.94, "lower_mark_eV": -4.5, "upper_mark_eV": -1.3}, "Ge 4s": {"electrons_per_atom": 0.5, "centre_eV": -7.35, "lower_mark_eV": -7.6, "upper_mark_eV": -7.3}, "Ge 4p": {"electrons_per_atom": 0.7, "centre_eV": -4.65, "lower_mark_eV": -4.9, "upper_mark_eV": -4.0}, "F 2p": {"electrons_per_atom": 5.6, "centre_eV": -2.61, "lower_mark_eV": -5.0, "upper_mark_eV": -1.3}}, "shares_within_0.3_eV_of_the_valence_band_top_percent": {"Tl 6s": 64, "F 2p": 34, "Tl 6p": 1, "the rest": 1}, "shares_within_0.3_eV_of_the_conduction_band_bottom_percent": {"Tl 6p": 70, "F 2p": 9, "Ge 4s": 6, "Tl 6s": 1, "the rest": 14}, "shares_of_the_highest_filled_state_percent": {"Tl 6s": 59, "F 2p": 40, "Tl 6p": 1, "the rest": 1}, "shares_of_the_lowest_empty_state_percent": {"Tl 6p": 71, "F 2p": 8, "Ge 4s": 6, "the rest": 15}}, "structure": {"cell": {"a": 5.843, "c": 4.83}, "sites": [["Tl", "2d", "1/3", "2/3", 0.3003], ["Ge", "1a", 0, 0, 0], ["F", "6i", 0.1476, 0.8524, 0.7889]], "relaxed_in": "r²SCAN", "starting_structure": "a calculated one from the Materials Project"}, "ground_state": {"method": "r²SCAN", "program": "our DFT code", "energy_above_hull_meV_per_atom": 0, "magnetic_order": "none"}, "run_times": {"this_property": ["Our DFT code, r²SCAN single point with density of states (9 atoms, 5×5×5 k-mesh, 1,452-point k-mesh for the density of states): 11 s on 16 vCPUs (Intel Xeon)."]}}